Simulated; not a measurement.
{"formula": "LaMgPt", "space_group": "Pnma", "property": "orbital make-up of the electronic states", "method": {"name": "r²SCAN, with Löwdin's projections of the states", "program": "our DFT code", "known_error": "In our tests on 61 crystals, our DFT code and VASP agreed within 0.05 eV on a centre and 1 point on a share nine times in ten, but another choice of orbitals often changes a share by 10 to 60% of itself, and typically moves a centre by 0.1 eV, or by 0.3 for an early metal's d and 0.7 for a metal's p."}, "notes": ["Our DFT code projects the states on free atoms' orbitals, made orthogonal by Löwdin's method, and our own script averages over energy, so counts and shares are approximate.", "A shell's centre is the mean energy of the middle 80% of its filled states, over all its element's atoms, and its marks are the means around their 10% and 90% points. Its count includes its share of the bonds, so a formally empty shell has one too.", "Energies are from the Fermi level, and states are counted down to −12 eV, or −17 for La 5d. A shell may have gaps between its marks, so its centre is a mean and needn't be a level. Weight in a distant band can pull a mark far out, and the centre too.", "Densities of states are of both spins, and are converged to about 5%, except beside narrow peaks and in dips. Those at the Fermi level are averaged over about 0.1 eV, so beside a steep edge they take in its tail.", "The rest of the states lies in shells that aren't named, such as most elements' outer s, or in no orbital, as between the atoms. Most metals' empty p shells aren't projected on, so their neighbours' counts and shares take in part of that weight.", "The d shell of La is wide enough to take in part of the neighbours' states, so its weight in the filled states and at the Fermi level can be too high.", "The f shell of La is empty in the free atom, so its count is mixed in from other states, and its weight in the filled states and at the Fermi level depends much on the projection.", "These states are calculated without spin–orbit coupling, which would split Pt 5d."], "structure": {"cell": {"a": 7.381, "b": 4.34, "c": 8.763}, "sites": [["La", "4c", 0.0421, 0.25, 0.1811], ["Mg", "4c", 0.13, 0.25, 0.5587], ["Pt", "4c", 0.2543, 0.25, 0.8791]], "relaxed_in": "r²SCAN", "starting_structure": "a calculated one from the Alexandria database"}, "values": {"filled_shells": {"La 5d": {"electrons_per_atom": 2.4, "centre_eV": -2.38, "lower_mark_eV": -4.6, "upper_mark_eV": -0.2}, "La 4f": {"electrons_per_atom": 0.2, "centre_eV": -2.05, "lower_mark_eV": -3.8, "upper_mark_eV": -0.2}, "Pt 5d": {"electrons_per_atom": 9.1, "centre_eV": -3.44, "lower_mark_eV": -4.1, "upper_mark_eV": -2.9}}, "states_at_the_fermi_level_per_eV_per_atom": 0.64, "mean_states_per_eV_per_atom_in_ranges_from_the_fermi_level": {"−1.5 to 0 eV": 0.46, "−0.3 to 0 eV": 0.72, "0 to 0.3 eV": 0.63, "0 to 1.5 eV": 0.73}, "shares_at_the_fermi_level_percent": {"La 5d": 54, "Pt 5d": 7, "La 4f": 6, "the rest": 33}, "states_at_the_fermi_level_per_eV_per_atom_of_its_element": {"La 5d": 1.04, "La 4f": 0.11, "Pt 5d": 0.13}}, "ground_state": {"method": "r²SCAN", "program": "our DFT code", "energy_above_hull_meV_per_atom": 0, "magnetic_order": "none"}, "notes_on_the_results": {"notes": ["Within 1.5 eV of the Fermi level the density of states, per eV and atom and averaged over about 0.1 eV, is highest (1.02) at the upper end of that range. Within 1.5 eV of the Fermi level it is lowest (0.28) at −1.40 eV."]}, "run_times": {"this_property": ["Our DFT code, r²SCAN single point with density of states (12 atoms, 160 k-points, 1,080-point k-mesh for the density of states): 33 s on 16 vCPUs (AMD EPYC)."]}}